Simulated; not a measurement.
{"formula": "AgPd(BF4)F2", "space_group": "P1", "property": "band gap", "method": {"name": "HSE06, without phonons or spin–orbit coupling, but for the values that name the coupling", "program": "dft", "known_error": "We have no test on such crystals, and in our tests on nine compounds of Pd, Pt or Ir without moments, none an oxide, fluoride or chloride, HSE06 missed the measured gap by 0.3 eV on average, either way."}, "notes": ["If this gap lies between the filled and the empty d levels of Pd, excitations within that shell can absorb light far below it.", "HSE06's band edges were sought on its k-mesh, at points where the ground state's bands lie at or near their edges, and where its own levels pointed to a narrower gap. So a place that symmetry doesn't fix is usually taken from those bands, and is only rough.", "The change that spin–orbit coupling makes to the gap is from HSE06 made self-consistent with it.", "Coordinates of k are in the reciprocal axes of the conventional cell."], "caution": "The crystal's structure or ground state is in some doubt; see the notes after the results.", "structure": {"cell": {"a": 4.381, "b": 4.688, "c": 6.905, "alpha": 87.29, "beta": 93.88, "gamma": 62.57}, "sites": [["Ag", "1a", 0, 0, 0], ["Pd", "1a", 0.5216, 0.1862, 0.3674], ["B", "1a", 0.6114, 0.6376, 0.6684], ["F", "1a", 0.2911, 0.8896, 0.6847], ["F", "1a", 0.2825, 0.6218, 0.2553], ["F", "1a", 0.4837, 0.0568, 0.1065], ["F", "1a", 0.5786, 0.3498, 0.6366], ["F", "1a", 0.7556, 0.7083, 0.5055], ["F", "1a", 0.8362, 0.5664, 0.8345]], "relaxed_in": "r²SCAN", "starting_structure": "a calculated one from the Alexandria database"}, "values": {"band_gap_eV": 3.07, "gap_type": "indirect, but nearly direct", "valence_top_at": "near k = (0.37, 0.6, 0.23)", "conduction_bottom_at": "zone-boundary point k = (0, 0.5, 0.5)", "least_direct_gap_eV": 3.1, "least_direct_gap_at": "near k = (0.33, 0.58, 0.21)", "band_gap_with_spin_orbit_eV": 2.96, "gap_type_with_spin_orbit": "indirect", "conduction_bottom_with_spin_orbit_at": "near k = (0, 0.4, −0.33)", "least_direct_gap_with_spin_orbit_eV": 2.99}, "ground_state": {"method": "r²SCAN", "program": "dft", "energy_above_hull_meV_per_atom": 115, "band_gap_eV": 1.45, "magnetic_order": "none"}, "notes_on_the_results": {"notes": ["The remaining notes are on the crystal's structure and ground state.", "The crystal's relaxation moved far from the starting structure."]}, "run_times": {"this_property": ["HSE06 single point with band energies, 2 runs (9 atoms): 37 s (90 k-points, bands at 10 k-points) and 40 s (120 k-points, bands at 8 k-points) on 16 vCPUs (AMD EPYC).", "r²SCAN+SOC single point with band energies (9 atoms, 60 k-points, with a search for the band edges over many further k-points): 19 s on 16 vCPUs (AMD EPYC).", "HSE06+SOC single point with band energies (9 atoms, 90 k-points, bands at 5 k-points): 4.0 min on 16 vCPUs (AMD EPYC).", "Together these used 89 vCPU-minutes."]}}